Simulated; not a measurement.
{"formula": "VIr3", "space_group": "Pm-3m", "property": "Bader charges", "method": {"name": "r²SCAN, with Bader's analysis of the density", "program": "our DFT code", "known_error": "In our tests on over 100 crystals, our DFT code's and VASP's mean charges of an element differed by 0.01 e in the median, and by about 0.3 e at most, in perchlorates, where our DFT code's match a calculation with all the electrons."}, "notes": ["A Bader charge is not an oxidation state: in a salt it's usually smaller, and in an alloy it also counts how the atoms share the space.", "Our own script averages the atoms' charges, and gives any maximum of the density on a bond between two like atoms of a non-metal or metalloid to those atoms.", "Electrons between the atoms, as in an electride, count as an atom's unless the density has a maximum there.", "The values leave out spin–orbit coupling.", "The remaining notes are on the crystal's structure and ground state.", "A real form can lie above another if it is made at high pressure or temperature. DFT can also misrank two forms, as r²SCAN puts rutile above anatase, and hcp Co above bcc."], "caution": "The crystal's structure or ground state is in some doubt; see the notes after the results.", "structure": {"cell": {"a": 3.809}, "sites": [["V", "1a", 0, 0, 0], ["Ir", "3c", 0, 0.5, 0.5]], "relaxed_in": "r²SCAN", "starting_structure": "a measured one from the Crystallography Open Database"}, "values": {"mean_charges_e": {"V": 1.41, "Ir": -0.47}, "mean_basin_volumes_Å3": {"V": 8.4, "Ir": 15.6}}, "ground_state": {"method": "r²SCAN", "program": "our DFT code", "energy_above_hull_meV_per_atom": 19, "magnetic_order": "none"}, "notes_on_the_results": {"notes": ["The remaining notes are on the crystal's structure and ground state.", "The crystal lies 19 meV per atom above another structure of this formula, one from the Materials Project in space group P6_3/mmc."]}, "run_times": {"this_property": ["Our DFT code, r²SCAN single point with Bader charges (4 atoms, 4,000 k-points): 9 s on 4 vCPUs (AMD EPYC)."]}}